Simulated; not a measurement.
{"film": "amorphous HfSiO₄", "guest": "Mn", "charge": "+2", "method": "Plane-wave PAW DFT in our DFT code, at Γ, in fixed periodic cells with one added atom of the guest. Many starts were proposed by a learned potential, and r²SCAN found every structure here, with a cutoff of 330 eV, coarse grids and a held total spin. Energies are single points at those structures, with a free spin and the program's search for lower electronic states, in r²SCAN, r²SCAN+rVV10 and PBEsol at 570 eV, and in HSE06 and DD-PBE0 at 510 eV. (The cutoffs are smooth, and the program's warnings quote their upper ends, 10% higher.) Another method may prefer another site, spin or path than r²SCAN's. DD-PBE0 is PBE0 with 1/ε∞ of exact exchange, here 0.33. A full shell with a wide gap was tested for a magnetic state only in r²SCAN. There is no spin–orbit coupling, and no thermal or zero-point term. A cell's highest filled and lowest empty Kohn–Sham levels are given where they lie at the guest, shifted for its images, which can put them outside the gap.", "cells": "The film is modelled by 6 periodic cells, with no surface, which were chosen from 8 for a low energy, a wide gap and few dangling bonds. First the learned potential PET-MAD-S 1.6 quenched them from the melt at a median rate of about 70 K/ps, with springs to keep hot anions from pairing. r²SCAN, in an earlier build of our DFT code, then aged each by keeping whichever of over 100 local disturbances lowered it, and r²SCAN+rVV10 relaxed it to zero stress. This record uses 3 of them.", "check_against_measurements": "This film and charge haven't been checked. In the method's main check, which it missed, singly charged ions' barriers in SiO₂ and As₂Se₃ were about a quarter too low. Six looser comparisons were from 56% too low to 31% too high, and four disputed or doubtful measurements were missed by factors of 2 to 9.", "known_errors": "Cells' barriers scatter by a median 21% of their mean. A missed chain leaves a barrier too high, and a missed site too low. Searched twice as hard from another seed, 11 barriers under 2.8 eV moved by a mean of 7% (37% at worst). Higher ones are usually too high: 11 moved by a mean of 12% (39% at worst), mostly downwards. The RPA, at r²SCAN's structures, differed from 113 full shells' barriers by a mean of 4%, and VASP's r²SCAN from 14 barriers by 1%. In cells four times as large, 9 barriers at charge +1 moved by a mean of 1.4%, and 3 other saddles weren't found again. Real films have rarer and deeper traps, and other defects, than a few small cells do.", "film_alone": {"atoms_in_a_cell": {"Hf": 18, "O": 72, "Si": 18}, "density_g_per_cm3": 5.52, "r²SCAN_permittivity_at_Γ_as_a_median_of_three_cells": {"static": 8.7, "optical": 3.03}, "gap_at_Γ_eV": {"r²SCAN": 4.81, "r²SCAN+rVV10": 4.77, "PBEsol": 4.25, "HSE06": 5.96, "DD-PBE0": 7.52}}, "definitions": "A cell's barrier is the highest top on the lowest chain of hops found that takes the guest from its lowest site to a site at least 10 Å away, and counts from the lowest site. The search, in r²SCAN, pulled the guest from the low sites in many directions, ran elastic bands between some of them, converged the saddles that mattered, and relaxed to both sides of each. The other methods were run only at the first site and r²SCAN's one or two highest tops, so they can miss their own highest. It's that atom's own barrier, with no field and no other defect. The charge is the whole cell's, and the barrier has no correction for its images. The film's strain energy is that of its atoms as they stand, with the guest taken away, over the untouched film. Its lasting change compares the last site with the first, each emptied and relaxed. Two of the film's atoms count as bonded up to 0.33 Å over their covalent radii's sum, unless both are Si, Ge, B or P and they share two or more N, O or C neighbours. A bond is listed as broken or made only if their distance also changes by over 0.5 Å, and a metal's contacts with metals, Si or Ge aren't listed.", "this_charge's_mean_energy_over_the_stablest_at_mid-gap_eV": {"r²SCAN": 0.0, "HSE06": 0.0}, "mean_barrier_eV": {"r²SCAN": 1.73, "r²SCAN+rVV10": 1.75, "PBEsol": 1.55, "HSE06": 1.7, "DD-PBE0": 1.73}, "methods_spread_percent_of_r²SCAN's": 12, "methods_agree_on_the_cells'_order": true, "rates": {"about": "log₁₀ of the rate a second of such a move, from each method's mean barrier, with an assumed prefactor of 10¹³ a second, no field, and the film and the charge unchanged. An error of 0.2 eV is 1.5 powers of ten at 400 °C.", "100 °C": {"r²SCAN": -10.4, "r²SCAN+rVV10": -10.6, "PBEsol": -7.9, "HSE06": -10.0, "DD-PBE0": -10.4, "r²SCAN's_slowest_and_fastest_cells": [-15.8, -7.0]}, "400 °C": {"r²SCAN": 0.0, "r²SCAN+rVV10": -0.1, "PBEsol": 1.4, "HSE06": 0.3, "DD-PBE0": 0.0, "r²SCAN's_slowest_and_fastest_cells": [-3.0, 1.9]}}, "by_cell": {"cell 1": {"search": "9 paths that a learned potential proposed, 285 pulls and 11 bands met 80 sites and 31 converged saddles, in 8,475 force calls, of which the last 3,598 gained little or nothing.", "barrier_eV": {"r²SCAN": 2.13, "r²SCAN+rVV10": 2.16, "PBEsol": 1.88, "HSE06": 2.02, "DD-PBE0": 2.06}, "r²SCAN": {"lowest_site": {"film's_bonds_changed": {"broken": {"Hf–O": 2}, "made": {"Hf–O": 3}}, "neighbours_Å": "O 2.00, O 2.06, O 2.18, O 2.30", "guest's_Bader_charge_e": 1.55, "cell's_moment_μB": 5.0, "guest's_Hirshfeld_moment_μB": 4.62, "highest_filled_level": {"over_the_film's_valence_edge_eV": -0.25, "share_on_the_guest": 0.65}, "lowest_empty_level": {"over_the_film's_valence_edge_eV": 3.9, "share_on_the_guest": 0.6}, "film's_strain_energy_eV": 1.69, "atoms_within_3.6_Å_of_the_guest_xyz": "O 1.48 -1.31 -0.35; O 0.38 1.90 -0.70; O -0.19 0.42 2.13; O -0.60 -0.50 -2.16; Si 2.85 -0.58 -1.10; O 2.27 0.57 -2.13; O -0.29 -2.78 1.50; O -2.89 0.39 -1.35; Si -0.18 3.25 0.04; Si -1.24 1.74 2.47; Si -1.91 0.44 -2.62; Si 1.07 -0.07 3.14; O -0.58 2.91 1.56; O 1.99 -1.27 2.46; Hf 1.65 -2.86 1.03; O 3.44 -0.05 0.40; O -3.18 -1.40 0.50; O -1.26 1.90 -2.73; Hf 0.92 2.01 -2.80; Si -0.50 -1.97 -2.97"}, "highest_top": {"distance_from_the_lowest_site_Å": 6.8, "film's_bonds_changed_since_then": {"broken": {"Hf–O": 3}, "made": {"Hf–O": 2, "Si–O": 1}}, "neighbours_Å": "O 2.00, O 2.10, O 2.13", "guest's_Bader_charge_e": 1.58, "cell's_moment_μB": 5.0, "guest's_Hirshfeld_moment_μB": 4.7, "lowest_empty_level": {"over_the_film's_valence_edge_eV": 2.51, "share_on_the_guest": 0.91}, "film's_strain_energy_eV": 2.02, "atoms_within_3.6_Å_of_the_guest_xyz": "O -1.89 -0.28 0.58; O 0.49 1.37 -1.52; O 2.10 0.06 -0.37; Si 1.88 0.53 -1.98; O -0.24 -2.90 0.54; O -1.20 0.80 2.79; Si 2.98 -1.00 0.57; Si -2.13 -0.56 2.33; Si -0.72 2.08 -2.40; O 1.38 -0.68 -2.87; O -1.87 0.98 -2.59; Si -3.09 -1.32 0.03; O 2.36 -2.40 0.15; O 2.70 -0.71 2.12"}, "hops": [{"top_eV": 0.98, "neighbours_at_the_top_Å": "O 1.99, O 2.05, O 2.21, O 2.53, O 2.65", "next_site_eV": 0.3, "neighbours_there_Å": "O 2.12, O 2.13, O 2.13, O 2.20, O 2.54", "guest_moves_Å": 5.1, "film's_largest_move_Å": 0.9, "lesser_sites_passed": 3}, {"top_eV": 0.79, "neighbours_at_the_top_Å": "O 2.01, O 2.12, O 2.13, O 2.24", "next_site_eV": 0.21, "neighbours_there_Å": "O 2.05, O 2.09, O 2.22, O 2.24", "guest_moves_Å": 1.8, "film's_largest_move_Å": 0.8}, {"top_eV": 1.62, "neighbours_at_the_top_Å": "O 2.05, O 2.05, O 2.60", "next_site_eV": 1.31, "neighbours_there_Å": "O 2.11, O 2.14, O 2.19, O 2.29", "guest_moves_Å": 4.8, "film's_largest_move_Å": 1.0, "lesser_sites_passed": 4}, {"top_eV": 2.13, "neighbours_at_the_top_Å": "O 2.00, O 2.10, O 2.13", "next_site_eV": 0.69, "neighbours_there_Å": "O 2.11, O 2.14, O 2.16, O 2.33, O 2.43", "guest_moves_Å": 4.5, "film's_largest_move_Å": 0.4, "lesser_sites_passed": 2}, {"top_eV": 1.6, "neighbours_at_the_top_Å": "O 1.96, O 2.01, O 2.04, O 2.54", "next_site_eV": 0.3, "neighbours_there_Å": "O 2.12, O 2.13, O 2.13, O 2.20, O 2.54", "guest_moves_Å": 5.0, "film's_largest_move_Å": 1.0, "lesser_sites_passed": 4}, {"top_eV": 0.79, "neighbours_at_the_top_Å": "O 2.01, O 2.12, O 2.13, O 2.24", "next_site_eV": 0.21, "neighbours_there_Å": "O 2.05, O 2.09, O 2.22, O 2.24", "guest_moves_Å": 1.8, "film's_largest_move_Å": 0.8}], "film's_bonds_changed_at_the_end": {"broken": {"Si–O": 1}}, "lasting_change_in_the_film_eV": 0.0}}, "cell 2": {"search": "242 pulls and 4 bands met 58 sites and 20 converged saddles, in 6,674 force calls, of which the last 3,733 gained little or nothing.", "barrier_eV": {"r²SCAN": 1.48, "r²SCAN+rVV10": 1.48, "PBEsol": 1.29, "HSE06": 1.49, "DD-PBE0": 1.5}, "r²SCAN": {"lowest_site": {"film's_bonds_changed": {"broken": {"Hf–O": 3}, "made": {"Hf–O": 2}}, "neighbours_Å": "O 2.10, O 2.16, O 2.25, O 2.38, O 2.56", "guest's_Bader_charge_e": 1.57, "cell's_moment_μB": 5.0, "guest's_Hirshfeld_moment_μB": 4.66, "highest_filled_level": {"over_the_film's_valence_edge_eV": 0.22, "share_on_the_guest": 0.59}, "lowest_empty_level": {"over_the_film's_valence_edge_eV": 4.03, "share_on_the_guest": 0.73}, "film's_strain_energy_eV": 2.42, "atoms_within_3.6_Å_of_the_guest_xyz": "O -1.75 -0.47 1.07; O -1.21 1.69 -0.59; O 1.71 1.16 -0.88; O 1.51 -1.00 1.54; O -0.23 0.33 -2.53; O -1.27 -2.04 -1.27; Si -1.46 1.41 -2.18; Hf -2.99 1.20 0.34; Si 1.02 -2.49 2.07; Si 2.85 1.94 0.02; O 3.12 1.06 1.36; Si 3.09 -0.49 1.76"}, "highest_top": {"distance_from_the_lowest_site_Å": 7.3, "film's_bonds_changed_since_then": {"broken": {"Hf–O": 1}, "made": {"Hf–O": 2}}, "neighbours_Å": "O 1.93, O 2.00, O 2.26, O 2.39, O 2.51", "guest's_Bader_charge_e": 1.49, "cell's_moment_μB": 5.0, "guest's_Hirshfeld_moment_μB": 4.5, "highest_filled_level": {"over_the_film's_valence_edge_eV": 0.38, "share_on_the_guest": 0.58}, "lowest_empty_level": {"over_the_film's_valence_edge_eV": 3.4, "share_on_the_guest": 0.69}, "film's_strain_energy_eV": 2.42, "atoms_within_3.6_Å_of_the_guest_xyz": "O 1.61 -0.97 0.44; O 0.38 -0.36 -1.93; O -1.24 0.49 1.83; O -1.71 1.64 -0.29; O 0.47 2.30 0.89; Si -1.10 2.00 1.20; Hf 1.80 -1.94 -1.31; Hf -0.93 0.78 -2.80; Si -0.52 -0.41 3.05; O 0.95 0.21 2.99; O -2.28 -0.47 -2.14; O 0.10 2.41 -2.23; O -0.49 -1.96 2.64; Hf 2.55 -0.69 2.24"}, "hops": [{"top_eV": 1.4, "neighbours_at_the_top_Å": "O 2.00, O 2.14, O 2.36, O 2.41", "next_site_eV": 0.34, "neighbours_there_Å": "O 2.06, O 2.16, O 2.21, O 2.26, O 2.47", "guest_moves_Å": 4.8, "film's_largest_move_Å": 1.2, "lesser_sites_passed": 3}, {"top_eV": 1.26, "neighbours_at_the_top_Å": "O 2.08, O 2.17, O 2.19", "next_site_eV": 0.53, "neighbours_there_Å": "O 2.16, O 2.16, O 2.18, O 2.32, O 2.34, O 2.49", "guest_moves_Å": 4.1, "film's_largest_move_Å": 0.8, "lesser_sites_passed": 2}, {"top_eV": 1.31, "neighbours_at_the_top_Å": "O 2.08, O 2.27, O 2.35, O 2.48, O 2.51, O 2.59", "next_site_eV": 0.98, "neighbours_there_Å": "O 2.15, O 2.18, O 2.23, O 2.23, O 2.38", "guest_moves_Å": 3.6, "film's_largest_move_Å": 0.7, "lesser_sites_passed": 1}, {"top_eV": 1.48, "neighbours_at_the_top_Å": "O 1.93, O 2.00, O 2.26, O 2.39, O 2.51", "next_site_eV": 0.3, "neighbours_there_Å": "O 2.04, O 2.08, O 2.25, O 2.28", "guest_moves_Å": 4.4, "film's_largest_move_Å": 0.8, "lesser_sites_passed": 2}], "film's_bonds_changed_at_the_end": {"broken": {"Hf–O": 1}, "made": {"Hf–O": 2}}, "lasting_change_in_the_film_eV": 0.0}}, "cell 3": {"search": "146 pulls and 6 bands met 40 sites and 9 converged saddles, in 4,764 force calls, of which the last 3,981 gained little or nothing.", "barrier_eV": {"r²SCAN": 1.59, "r²SCAN+rVV10": 1.61, "PBEsol": 1.49, "HSE06": 1.59, "DD-PBE0": 1.62}, "r²SCAN": {"lowest_site": {"film's_bonds_changed": "none", "neighbours_Å": "O 2.10, O 2.13, O 2.13, O 2.25, O 2.47", "guest's_Bader_charge_e": 1.54, "cell's_moment_μB": 5.0, "guest's_Hirshfeld_moment_μB": 4.6, "highest_filled_level": {"over_the_film's_valence_edge_eV": 0.29, "share_on_the_guest": 0.61}, "film's_strain_energy_eV": 2.21, "atoms_within_3.6_Å_of_the_guest_xyz": "O 0.68 -1.24 -1.55; O -1.74 -1.16 -0.40; O 0.96 1.82 0.56; O -0.46 1.38 -1.71; O 0.28 -1.75 1.73; O 2.91 0.23 1.28; Hf -0.92 -2.45 -1.85; O -3.01 0.83 0.78; Hf -0.01 3.15 -0.73; Si -3.21 -0.56 -0.02; Si 2.57 1.79 0.93; Hf 0.13 0.39 -3.32; O 2.08 0.66 -2.59; O 2.59 -2.29 0.62"}, "highest_top": {"distance_from_the_lowest_site_Å": 7.9, "film's_bonds_changed_since_then": "none", "neighbours_Å": "O 1.93, O 2.09, O 2.34, O 2.47", "guest's_Bader_charge_e": 1.53, "cell's_moment_μB": 5.0, "guest's_Hirshfeld_moment_μB": 4.64, "lowest_empty_level": {"over_the_film's_valence_edge_eV": 3.09, "share_on_the_guest": 0.86}, "film's_strain_energy_eV": 1.9, "atoms_within_3.6_Å_of_the_guest_xyz": "O 1.52 -1.17 0.20; O -2.00 0.21 -0.57; O 0.25 -0.06 2.33; O -1.20 1.72 1.30; Si -2.15 1.78 -0.03; Si -1.19 0.65 2.56; O -1.02 -0.34 -2.84; O 1.09 2.89 -0.22; O -1.30 2.59 -1.13; O -2.28 -0.45 2.22; Hf 2.15 -0.60 2.39; Si -2.51 -0.38 -2.06; O 2.63 1.38 1.39; O 2.78 0.34 -1.81"}, "hops": [{"top_eV": 0.77, "neighbours_at_the_top_Å": "O 1.96, O 2.00, O 2.05", "next_site_eV": 0.15, "neighbours_there_Å": "O 2.01, O 2.09, O 2.10, O 2.27", "guest_moves_Å": 3.6, "film's_largest_move_Å": 0.9}, {"top_eV": 0.45, "top_is": "the highest point of a pull or a band, as no saddle converged", "neighbours_at_the_top_Å": "O 1.95, O 1.97, O 1.99", "next_site_eV": 0.06, "neighbours_there_Å": "O 2.01, O 2.05, O 2.10, O 2.24", "guest_moves_Å": 0.1, "film's_largest_move_Å": 0.8, "lesser_sites_passed": 1}, {"top_eV": 0.47, "neighbours_at_the_top_Å": "O 2.00, O 2.10, O 2.21, O 2.32", "next_site_eV": 0.07, "neighbours_there_Å": "O 2.08, O 2.10, O 2.23, O 2.25", "guest_moves_Å": 2.1, "film's_largest_move_Å": 0.9}, {"top_eV": 1.59, "neighbours_at_the_top_Å": "O 1.93, O 2.09, O 2.34, O 2.47", "next_site_eV": 0.82, "neighbours_there_Å": "O 2.06, O 2.12, O 2.21, O 2.27", "guest_moves_Å": 4.7, "film's_largest_move_Å": 0.6}, {"top_eV": 1.22, "neighbours_at_the_top_Å": "O 1.96, O 2.16, O 2.18, O 2.64", "next_site_eV": 0.68, "neighbours_there_Å": "O 2.09, O 2.09, O 2.12, O 2.27, O 2.42, O 2.46", "guest_moves_Å": 3.0, "film's_largest_move_Å": 0.7, "lesser_sites_passed": 1}], "film's_bonds_changed_at_the_end": {"broken": {"Hf–O": 1}}, "lasting_change_in_the_film_eV": 0.0}}}, "run_times": ["further relaxations at one charge, in r²SCAN at the searches' cutoff, in our DFT code, 3 runs (109 atoms): 128 to 173 s each on one H100.", "a stretch of the search for hops, in r²SCAN at the searches' cutoff, in our DFT code, 4 runs (109 atoms): 709 to 1,459 s each on one H100.", "searches for saddles and their ends with a learned potential, and not DFT, 2 runs (109 atoms): 533 to 538 s each on one shared H100.", "saddles from proposed paths, in r²SCAN at the searches' cutoff, in our DFT code (109 atoms): 158 s on one H100.", "single points in r²SCAN, with the search for lower states, in our DFT code, 9 runs (108 to 109 atoms): 177 to 1,358 s each on 8 vCPUs (AMD EPYC 9755).", "single points in r²SCAN, then r²SCAN+rVV10, then PBEsol, with the search for lower states, in our DFT code, 7 runs (109 atoms): 280 to 407 s each on 8 vCPUs (AMD EPYC 9755).", "single points in HSE06, then DD-PBE0, with the search for lower states, in our DFT code, 7 runs (109 atoms): 31 to 36 s each on one H100.", "relaxations of the film with the guest taken out, in r²SCAN at the searches' cutoff, in our DFT code, 3 runs (108 atoms): 311 to 427 s each on 4 vCPUs (AMD EPYC 9755).", "bands that could complete a lower chain, in r²SCAN at the searches' cutoff, in our DFT code (109 atoms): 73 s on one H100."]}